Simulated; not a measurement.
{"formula": "MgMn2V4O12", "space_group": "C2", "property": "altermagnetism and spin splitting", "method": {"name": "r²SCAN+U (U = 1.7 eV on Mn and 1 eV on V)", "program": "dft", "known_error": "Its classing of a given order agreed with a second analysis for all 137 antiferromagnets in our tests, so it is as sure as the calculated order and structure."}, "notes": ["The remaining notes are on the crystal's structure and ground state.", "In our tests on oxides, the gap in r²SCAN with a U missed measured ones by 0.5 eV on average, and was about as often too wide as too narrow.", "r²SCAN+U can choose the wrong magnetic order, or give one to a crystal that really has none."], "structure": {"cell": {"a": 10.759, "b": 8.959, "c": 5.654, "beta": 113.76}, "sites": [["Mg", "2a", 0, -0.0051, 0], ["Mn", "2a", 0, 0.3547, 0], ["Mn", "2b", 0, 0.179, 0.5], ["V", "4c", 0.2055, 0.8512, 0.4476], ["V", "4c", 0.21, 0.6588, 0.9543], ["O", "4c", 0.1079, 0.1617, 0.9134], ["O", "4c", 0.1224, 0.3488, 0.4191], ["O", "4c", 0.126, 0.0193, 0.4134], ["O", "4c", 0.1419, 0.4978, 0.9803], ["O", "4c", 0.1425, 0.8057, 0.1144], ["O", "4c", 0.1491, 0.7348, 0.6238]], "relaxed_in": "r²SCAN+U (U = 1.7 eV on Mn and 1 eV on V)", "starting_structure": "a calculated one from the Materials Project"}, "values": {"is_altermagnet": false, "largest_spin_moment_within_a_sphere_μB": 4.19}, "ground_state": {"method": "r²SCAN+U", "program": "dft", "energy_above_hull_meV_per_atom": 87, "magnetic_order": "antiferromagnetic"}, "notes_on_the_results": {"notes": ["In the calculated order, spins are opposed in all of the Mn1–Mn2 pairs at 3.24 Å and in none of the Mn2–V2 pairs at 3.40 Å. An element's sites are numbered as they come in the structure. The real crystal's pattern can be another.", "It isn't an altermagnet, since a translation takes one spin's atoms to the other's, which makes the two spins' bands the same at every k-point. None of the orders that were searched is one."]}}